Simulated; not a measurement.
{"formula": "BaSiN2", "space_group": "Cmce", "property": "point defect", "of": {"defect": "O on N's site", "site": ["N", "8f", 0, 0.1012, 0.4201]}, "method": {"name": "r²SCAN supercell at one k-point, searched from several starting structures in PBEsol, corrected for its size, and set against HSE06's band edges", "program": "VASP 6.6.1, with our DFT code for the band edges and the permittivity, and pydefect 0.10.1 for the correction", "known_error": "Twenty donors' levels were 0.15 eV from measured ones on average, but the seven deeper than 0.1 eV were 0.4 off and the worst 1.4; formation energies were 0.5 eV off for Schottky and Frenkel pairs, nearly all in halides, and a like calculation of neutral oxygen vacancies was 0.8 eV off."}, "notes": ["Charges from +1 to −1 were calculated, in a supercell of 64 atoms whose images lie 9.9 Å apart. There, at one mean-value k-point, away from Γ, VASP relaxed twelve defect structures with PBEsol, and then, with r²SCAN, the best at each charge that the defect held. A relaxation stops, often at its first step in the second functional, once it is predicted to gain under 4 meV more in the first or 8 meV in the second, and that gain is counted. One that runs out of steps may have up to 50 meV left. The size correction (after Kumagai and Oba) uses a static permittivity of 14.2 to 15.8 by axis. Of two sites it is on the one that is lowest at a charge of +1, by 0.18 eV in PBEsol. Its other charges were started only there, and on another site its levels may differ.", "The remaining notes are on the crystal's structure and ground state.", "The gap in r²SCAN is typically 20 to 30% too narrow, by our tests."], "caution": "Some of these results are doubtful; see the notes after them.", "values": {"host_band_gap_eV": 4.12, "stable_charges": [1, -1], "transition_levels": [{"charges": "+1/-1", "above_valence_band_eV": 3.18, "below_conduction_band_eV": 0.94}], "formation_energy_with_fermi_level_at_valence_band_top_eV": {"+1": -1.57, "0": 2.0, "-1": 4.79}, "formation_energy_with_fermi_level_in_mid_gap_eV": 0.49, "growth_for_these_energies": {"favours_the_defect": "most", "chemical_potentials_from_elements_at_0_K_eV": {"O": -5.23, "N": -2.19}, "in_equilibrium_with": ["solid Ba₂Si₅N₈ from the Materials Project", "solid Ba₃Si₄ from the Materials Project", "solid Ba₂SiO₄ from the Materials Project"]}, "capture_of_a_carrier": {"charge_before": -1, "captures": "hole", "zero_phonon_line_eV": 2.79, "relaxation_energy_eV": 0.99, "mean_phonon_energy_meV": 64, "huang_rhys_factor": 15.6, "classical_barrier_to_nonradiative_capture_eV": 0.82, "emission_peak_if_radiative_eV": 1.8, "emission_width_at_300_K_eV": 0.64}}, "structure": {"cell": {"a": 5.612, "b": 11.447, "c": 7.594}, "sites": [["Ba", "8f", 0, 0.1639, 0.0639], ["Si", "8f", 0, 0.0487, 0.6402], ["N", "8e", 0.25, 0.4045, 0.25], ["N", "8f", 0, 0.1012, 0.4201]], "relaxed_in": "r²SCAN", "starting_structure": "a measured one from the Crystallography Open Database"}, "ground_state": {"method": "r²SCAN", "program": "our DFT code", "energy_above_hull_meV_per_atom": 0, "magnetic_order": "none"}, "notes_on_the_results": {"notes": ["Aligned by the mean electrostatic potential, HSE06's valence-band top lies 0.57 eV below r²SCAN's, and its conduction-band bottom 0.21 eV above r²SCAN's, whose gap is 3.34 eV with the supercell's settings. Unless it is said below, a deep level stays put while those edges move, so its depth changes by that edge's shift.", "The level (+1/−1) takes more than one electron at once (negative U), and there the charge 0 lies 0.39 eV higher.", "At a charge of +1, it has 2 Si at 1.78 Å, where N had 2 Si at 1.78 Å. At a charge of −1, it has 1 Si at 1.67 Å and 1 Ba at 2.52 Å, where N had 2 Si at 1.78 Å (of which 1 Si is now 3.03 Å away), and lies 0.5 Å off the site, and one Si atom has moved 0.8 Å away from the defect's site.", "At a charge of −1 the defect can capture a hole from the valence-band top, which frees 2.79 eV. The atoms then move, by 3.1 amu^½ Å in mass-weighted distance, and give 0.99 eV to phonons, so the emission peaks at 1.80 eV. Of that relaxation, 0.24 eV is the correction for the cell's size, mostly for the ions' polarisation beyond it. The motion and its forces are only those within the cell. By the forces that set off that motion, the phonons' mean energy is 64 meV, and so the Huang–Rhys factor is 16. That makes the band 0.59 eV wide at half its height in the cold, and 0.64 eV at 300 K. The two states' parabolas cross 0.82 eV up, which is the classical barrier to capture without light. Any error in HSE06's gap passes into these energies. This capture is at the level (0/−1), 2.79 eV above the valence-band top and 1.33 eV below the conduction-band bottom. That isn't among the levels above, since the state at a charge of 0 misses being stable by 0.39 eV where it comes nearest. In that state, with one unpaired electron and 77% of the atoms' spin on one Ba, one Si and two N, it has 1 Si at 1.67 Å, where N had 2 Si at 1.78 Å (of which 1 Si is now 2.77 Å away), and lies 0.4 Å off the site. Stiff modes rule the phonons' mean energy, so the Huang–Rhys factor is a lower bound. In our tests in GaN, this method's emission peaks were 0.15 to 0.9 eV too low.", "N₂ and O₂ are taken as no richer than at 1000 K and 1 bar, and all else is at 0 K. With the Fermi level less than 1.57 eV above the valence-band top its energy is below zero, so it would form until it had pushed the Fermi level back.", "Only the nearest neighbours are listed, so longer bonds may be left out. HSE06 often makes so wide a gap too narrow, by a few tenths of an eV or, in the widest, by over 2 eV, so levels may lie further from one edge or both than is given, and one just inside the true gap may be missed. The edges' error also passes into the formation energies of charged states, and of those with a shallow or localised carrier."]}, "run_times": {"this_property": ["Our DFT code, r²SCAN single point (16 atoms, 45 k-points): 7 s on 4 vCPUs (AMD EPYC).", "Our DFT code, HSE06 single point with band energies (16 atoms, 32 k-points, bands at 4 k-points): 44 s on 16 vCPUs (AMD EPYC).", "Our DFT code, r²SCAN single point with band energies (16 atoms, 90 k-points, bands at 4 k-points): 12 s on 4 vCPUs (AMD EPYC).", "Our DFT code, r²SCAN DFPT Γ-point phonons, permittivity and Born charges with their ground state (16 atoms, 45 k-points, further k-points of its own for the field's response): 33 s on 16 vCPUs (AMD EPYC).", "pydefect, finite-size charge corrections, 19 runs: 2 to 4 s each on 4 vCPUs (AMD EPYC), summing to 56 s.", "Its runs, timed or not, include those on the perfect crystal, and any on an element, but not those behind its hull of competing phases."]}}